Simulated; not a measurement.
{"material": "amorphous SiO₂/largely crystalline HfO₂ with an oxide layer of 75% Ge and 25% Pa", "family": "dipole layers between amorphous silica and largely crystalline hafnia", "design": {"dopant": "Pa", "codopant": "Ge", "share": 75}, "added_cations_1e14_per_cm2": {"Ge": 5.44, "Pa": 1.81}, "method": "Learned potentials made this structure. NEP89 quenched the two films, and PET-MAD relaxed them, and then, with every mass set to 25 u, melted the middle of the stack at 5000 K, held it at 3200 K for 4.5 ps, cooled it to 1400 K in 9 ps and then to 100 K, and relaxed it. r²SCAN at 500 eV (PAW, Γ point, dipole correction) then relaxed it for up to 12 steps, towards 0.12 eV/Å. Atoms tagged 0 stayed where the potentials put them, and those tagged 2 moved as one body. The undoped stacks' and crystalline oxides' values were calculated beforehand in the DFT code, with the same PAW files. A threshold shift is the vacuum step of a blank, which is the same stack with a layer of HfO₂, less this stack's.", "check_against_measurements": "This method missed its check: for six elements, differences between mean shifts were 0.32 V off, where 0.25 was allowed and predicting no change gives 0.44. That supports a large change's direction, and not its size. The other quantities are unchecked. No measured shift was compared for Ge. No measured shift was compared for Pa.", "limits": "There is no silicon channel, gate metal or fixed charge, and the layer was put at the interface by hand. The potentials have no explicit long-range electrostatics. PET-MAD's energies favour large dipoles more than r²SCAN's do, so it probably exaggerates differences between layers. The slab's free faces can set its gap. The melt's height is fixed by an assumed volume for each oxide, which the added thickness mostly repeats.", "note": "This is one small glass. Its step scatters from glass to glass by 0.6 to 1.2 V, depending on the layer, so only the mean of many is a prediction. A state's shares are as the DFT code divides it among the atoms, and another division would give other shares.", "zero_of_the_shifts": "The blank only adds HfO₂ to HfO₂, which should shift nothing, yet its vacuum step lies 0.26 ± 0.05 V from that of the stack with no layer, for an unknown cause. So the zero of these shifts is unsure by about that much, and those from the blank were mostly more negative than the measured ones. This layer's mean shift is negative from the blank and positive from the stack with no layer, so the calculation doesn't show which way it moves a threshold.", "threshold_shift_of_all_cells_V": {"mean": -0.126, "standard_error": 0.066, "cells": 125, "mean_from_the_stack_with_no_layer": 0.135}, "r2SCAN": {"vacuum_step_hafnia_less_silica_eV": -1.804, "slab_gap_eV": 3.035, "highest_filled_state_shares": {"O": 0.95, "Si": 0.0, "Hf": 0.04, "Ge": 0.01, "Pa": 0.0}, "lowest_empty_state_shares": {"O": 0.09, "Si": 0.0, "Hf": 0.01, "Ge": 0.0, "Pa": 0.9}, "threshold_shift_V": 0.186, "largest_force_left_eV_per_angstrom": 0.106, "dopants": {"Ge": {"effective_coordination_number": 4.01, "oxygen_bond_angstrom": 1.774, "share_of_its_oxygens_on_Si": 0.3, "share_of_its_oxygens_on_Hf": 0.61}, "Pa": {"effective_coordination_number": 5.6, "oxygen_bond_angstrom": 2.158, "share_of_its_oxygens_on_Si": 0.0, "share_of_its_oxygens_on_Hf": 0.75}}, "Si_O_Si_bridges": 42, "oxygens_on_one_Si": 12, "O_O_bonds": 0}, "structure_from_the_learned_potentials": {"cell_angstrom": [10.5, 10.5, 30.0], "elements": "O O O O O O Si Si O Si Si O Si Si O O O Si O O O O O Si O Si O O O O O O Si O O Si Si Si O Si O O O O Si O O O Si O O Si Si Si O Si O O O Si O Si O O O Si O O O Si O O O Hf O Hf O O Hf O O O O O Hf Hf O O O O O O Hf O Hf O O O O Hf O O O O O O Hf Hf Hf Hf O O Hf O O O Hf Hf O O O Hf O O O Hf Hf Hf O Hf O O O Hf Hf O O Hf O O O O O Hf O Ge O O Ge Ge O O O O O O O O O Ge O O Ge O O Ge Pa O Pa", "tags": "0100101101011100000011111000011001011101100101010000111000100011111111112112211222121222121121121111222111121211222221222121222221211211121121111111111111111111111111111", "positions_angstrom": [[6.141, 8.973, 7.776], [0.412, 3.762, 13.54], [9.391, 1.949, 9.536], [10.166, 5.298, 6.73], [1.143, 7.725, 10.256], [6.963, 2.756, 8.889], [8.348, 3.229, 9.68], [3.37, 9.465, 14.082], [1.742, 6.793, 5.958], [5.12, 8.693, 10.67], [8.683, 5.002, 7.336], [8.816, 0.338, 11.746], [7.411, 4.85, 12.042], [2.072, 0.963, 17.236], [5.403, 3.307, 6.931], [3.148, 7.397, 8.135], [1.824, 9.548, 8.459], [3.17, 6.574, 6.73], [3.683, 3.306, 8.909], [4.172, 9.455, 9.525], [7.071, 9.324, 16.717], [5.913, 6.678, 16.187], [9.247, 7.636, 10.921], [3.386, 3.225, 10.527], [0.647, 7.582, 12.836], [0.199, 6.823, 6.48], [8.494, 9.266, 7.052], [4.538, 7.1, 6.002], [6.724, 8.22, 5.481], [3.898, 1.76, 10.995], [2.4, 5.376, 12.888], [7.877, 6.436, 7.115], [0.592, 8.653, 9.046], [1.895, 3.39, 11.215], [10.077, 9.801, 9.529], [9.024, 0.403, 10.08], [0.19, 7.043, 11.371], [8.601, 10.215, 13.281], [7.638, 0.006, 9.29], [7.908, 7.686, 11.829], [7.386, 0.343, 14.254], [3.407, 5.007, 6.982], [8.854, 4.558, 8.91], [0.242, 5.42, 11.401], [5.357, 8.448, 6.419], [8.033, 6.253, 12.603], [4.016, 9.436, 6.761], [8.104, 8.692, 13.097], [8.147, 7.855, 6.27], [7.968, 3.675, 6.651], [6.979, 1.038, 6.943], [7.304, 10.127, 7.764], [4.428, 0.822, 12.203], [5.052, 5.7, 10.374], [10.486, 3.812, 16.622], [4.506, 4.257, 7.897], [0.11, 7.644, 7.882], [5.345, 5.358, 8.811], [6.678, 4.201, 13.272], [3.329, 9.028, 8.21], [9.567, 7.525, 5.502], [6.842, 2.643, 7.279], [8.22, 3.654, 11.244], [5.878, 1.396, 16.18], [5.087, 9.887, 11.767], [0.554, 10.064, 15.364], [4.179, 4.536, 11.063], [1.936, 9.359, 14.853], [4.465, 7.182, 10.698], [1.215, 4.432, 12.283], [3.431, 7.997, 13.37], [6.714, 8.242, 10.864], [10.348, 3.648, 24.517], [3.559, 9.325, 19.006], [8.821, 3.32, 19.092], [10.346, 10.338, 22.992], [5.097, 9.22, 22.705], [8.333, 5.818, 18.827], [5.236, 6.896, 20.474], [5.096, 6.498, 22.505], [5.097, 3.968, 22.695], [6.845, 3.649, 24.515], [3.698, 4.679, 17.128], [8.596, 9.223, 22.699], [5.069, 1.515, 20.403], [6.847, 5.087, 22.986], [10.349, 6.454, 24.457], [10.344, 1.205, 24.469], [6.77, 5.316, 20.857], [1.596, 9.218, 22.7], [10.134, 6.4, 17.287], [1.688, 5.85, 18.661], [1.596, 7.746, 24.089], [3.353, 0.116, 20.688], [3.159, 4.227, 19.121], [8.598, 3.973, 22.703], [0.132, 9.084, 16.616], [10.244, 2.586, 21.066], [5.107, 0.349, 18.77], [6.616, 2.599, 14.372], [5.104, 1.247, 22.508], [8.597, 6.5, 22.503], [3.344, 8.894, 24.519], [6.556, 0.01, 20.887], [3.422, 7.882, 20.553], [10.386, 8.06, 20.67], [6.97, 4.227, 19.105], [1.597, 2.499, 24.094], [8.72, 6.934, 20.463], [5.096, 7.747, 24.092], [1.016, 0.999, 15.997], [7.269, 4.502, 17.065], [10.349, 5.085, 22.986], [3.347, 6.451, 24.461], [1.601, 6.495, 22.503], [10.345, 8.895, 24.516], [3.347, 10.332, 22.991], [1.367, 7.404, 17.011], [6.846, 6.455, 24.46], [6.847, 8.896, 24.518], [8.598, 1.253, 22.508], [1.466, 1.75, 20.492], [1.599, 3.966, 22.699], [9.964, 10.274, 14.181], [3.348, 3.646, 24.516], [3.348, 5.084, 22.986], [8.596, 7.75, 24.088], [5.098, 2.501, 24.09], [3.349, 1.204, 24.46], [10.378, 9.636, 19.24], [1.593, 1.246, 22.511], [5.207, 3.614, 15.397], [6.964, 7.922, 20.676], [6.847, 10.338, 22.993], [10.335, 4.613, 18.466], [0.24, 0.057, 20.9], [1.187, 0.805, 18.638], [8.597, 2.5, 24.094], [10.368, 5.508, 20.659], [1.344, 3.404, 19.16], [6.851, 1.206, 24.468], [3.382, 2.672, 20.468], [5.468, 1.651, 13.071], [1.596, 6.908, 20.434], [4.744, 9.556, 14.955], [4.694, 2.836, 16.825], [8.726, 0.601, 19.353], [9.017, 5.448, 14.978], [2.076, 6.912, 13.628], [4.582, 6.213, 17.181], [5.296, 8.301, 18.873], [6.535, 5.53, 10.895], [3.299, 5.364, 20.786], [3.203, 0.279, 13.151], [2.98, 10.152, 17.258], [8.604, 2.676, 14.74], [1.564, 8.503, 18.902], [3.056, 2.264, 17.256], [5.241, 5.697, 18.819], [6.213, 10.265, 15.545], [6.947, 2.555, 20.499], [1.714, 6.602, 15.283], [8.699, 2.046, 20.46], [3.415, 7.489, 17.367], [5.208, 3.056, 18.576], [9.851, 3.843, 14.977], [6.967, 9.673, 18.968], [8.747, 8.444, 18.82], [8.008, 6.324, 16.498]]}, "structure_after_r2SCAN": {"cell_angstrom": [10.5, 10.5, 30.0], "elements": "O O O O O O Si Si O Si Si O Si Si O O O Si O O O O O Si O Si O O O O O O Si O O Si Si Si O Si O O O O Si O O O Si O O Si Si Si O Si O O O Si O Si O O O Si O O O Si O O O Hf O Hf O O Hf O O O O O Hf Hf O O O O O O Hf O Hf O O O O Hf O O O O O O Hf Hf Hf Hf O O Hf O O O Hf Hf O O O Hf O O O Hf Hf Hf O Hf O O O Hf Hf O O Hf O O O O O Hf O Ge O O Ge Ge O O O O O O O O O Ge O O Ge O O Ge Pa O Pa", "tags": "0100101101011100000011111000011001011101100101010000111000100011111111112112211222121222121121121111222111121211222221222121222221211211121121111111111111111111111111111", "positions_angstrom": [[6.141, 8.973, 7.776], [0.459, 3.728, 13.423], [9.391, 1.949, 9.536], [10.166, 5.298, 6.73], [1.158, 7.726, 10.247], [6.963, 2.756, 8.889], [8.354, 3.224, 9.667], [3.368, 9.452, 14.0], [1.742, 6.793, 5.958], [5.105, 8.668, 10.656], [8.683, 5.002, 7.336], [8.817, 0.377, 11.696], [7.452, 4.879, 11.987], [2.096, 1.083, 17.004], [5.403, 3.307, 6.931], [3.148, 7.397, 8.135], [1.824, 9.548, 8.459], [3.17, 6.574, 6.73], [3.683, 3.306, 8.909], [4.172, 9.455, 9.525], [7.11, 9.395, 16.542], [5.984, 6.757, 15.957], [9.236, 7.612, 10.81], [3.415, 3.199, 10.508], [0.59, 7.535, 12.789], [0.199, 6.823, 6.48], [8.494, 9.266, 7.052], [4.538, 7.1, 6.002], [6.724, 8.22, 5.481], [3.878, 1.71, 10.937], [2.41, 5.389, 12.729], [7.877, 6.436, 7.115], [0.592, 8.653, 9.046], [1.91, 3.384, 11.122], [10.077, 9.801, 9.529], [9.03, 0.41, 10.05], [0.163, 7.016, 11.306], [8.6, 10.224, 13.189], [7.638, 0.006, 9.29], [7.91, 7.69, 11.735], [7.39, 0.366, 14.131], [3.407, 5.007, 6.982], [8.854, 4.558, 8.91], [0.221, 5.395, 11.303], [5.357, 8.448, 6.419], [8.078, 6.278, 12.541], [4.016, 9.436, 6.761], [8.106, 8.706, 12.995], [8.147, 7.855, 6.27], [7.968, 3.675, 6.651], [6.979, 1.038, 6.943], [7.304, 10.127, 7.764], [4.425, 0.803, 12.152], [5.072, 5.675, 10.378], [10.57, 3.818, 16.459], [4.506, 4.257, 7.897], [0.11, 7.644, 7.882], [5.345, 5.358, 8.811], [6.693, 4.253, 13.207], [3.329, 9.028, 8.21], [9.567, 7.525, 5.502], [6.842, 2.643, 7.279], [8.238, 3.648, 11.231], [5.846, 1.449, 15.985], [5.061, 9.845, 11.771], [0.57, 10.109, 15.232], [4.264, 4.465, 11.075], [1.93, 9.302, 14.787], [4.467, 7.15, 10.705], [1.222, 4.424, 12.169], [3.404, 8.01, 13.242], [6.707, 8.249, 10.794], [10.406, 3.768, 24.257], [3.63, 9.43, 18.764], [8.861, 3.436, 18.84], [10.404, 10.458, 22.732], [5.154, 9.34, 22.444], [8.307, 5.949, 18.543], [5.286, 6.991, 20.217], [5.153, 6.618, 22.245], [5.155, 4.088, 22.435], [6.902, 3.769, 24.254], [3.739, 4.776, 16.88], [8.654, 9.343, 22.439], [5.116, 1.62, 20.145], [6.904, 5.207, 22.725], [10.406, 6.574, 24.197], [10.402, 1.325, 24.209], [6.824, 5.43, 20.593], [1.653, 9.338, 22.44], [10.2, 6.461, 17.094], [1.779, 5.974, 18.425], [1.653, 7.866, 23.829], [3.408, 0.238, 20.43], [3.232, 4.345, 18.887], [8.655, 4.093, 22.443], [0.141, 9.202, 16.532], [10.293, 2.693, 20.802], [5.198, 0.424, 18.533], [6.657, 2.612, 14.229], [5.162, 1.367, 22.248], [8.654, 6.62, 22.242], [3.401, 9.014, 24.259], [6.61, 0.146, 20.646], [3.483, 8.0, 20.316], [10.442, 8.163, 20.427], [7.004, 4.321, 18.841], [1.654, 2.619, 23.834], [8.78, 7.038, 20.194], [5.153, 7.867, 23.832], [1.065, 1.072, 15.744], [7.316, 4.588, 16.802], [10.406, 5.205, 22.726], [3.404, 6.571, 24.201], [1.658, 6.615, 22.243], [10.402, 9.015, 24.256], [3.404, 10.452, 22.731], [1.425, 7.484, 16.809], [6.903, 6.575, 24.2], [6.904, 9.016, 24.258], [8.655, 1.373, 22.248], [1.523, 1.863, 20.244], [1.656, 4.086, 22.439], [9.972, 10.256, 14.065], [3.405, 3.766, 24.256], [3.405, 5.204, 22.726], [8.653, 7.87, 23.827], [5.156, 2.621, 23.83], [3.406, 1.324, 24.2], [10.437, 9.738, 18.982], [1.65, 1.366, 22.251], [5.21, 3.673, 15.155], [7.023, 8.046, 20.424], [6.904, 10.458, 22.733], [10.417, 4.689, 18.252], [0.318, 0.163, 20.641], [1.199, 0.939, 18.384], [8.654, 2.62, 23.834], [10.401, 5.62, 20.376], [1.418, 3.532, 18.956], [6.908, 1.326, 24.208], [3.45, 2.79, 20.228], [5.5, 1.659, 12.946], [1.664, 7.042, 20.189], [4.762, 9.514, 14.842], [4.682, 2.942, 16.591], [8.773, 0.69, 19.122], [9.09, 5.431, 14.846], [2.074, 6.899, 13.502], [4.62, 6.308, 16.912], [5.35, 8.386, 18.644], [6.581, 5.56, 10.842], [3.378, 5.49, 20.543], [3.2, 0.31, 13.134], [3.029, 10.293, 17.043], [8.648, 2.665, 14.62], [1.64, 8.617, 18.679], [3.052, 2.393, 17.037], [5.277, 5.789, 18.554], [6.197, 10.309, 15.396], [6.995, 2.666, 20.237], [1.766, 6.542, 15.154], [8.749, 2.152, 20.2], [3.479, 7.601, 17.119], [5.244, 3.147, 18.326], [9.901, 3.825, 14.842], [7.027, 9.732, 18.787], [8.805, 8.54, 18.593], [8.078, 6.408, 16.294]]}, "run_times": ["melt and quench of 2 cells with the learned potential PET-MAD, 64 runs (169 atoms): 3,075 to 6,263 s each on 4 vCPUs (AMD EPYC, Intel Xeon).", "r²SCAN relaxation, 128 runs (169 atoms): 196 to 2,552 s each on 16 vCPUs (AMD EPYC, Intel Xeon).", "HSE06 single point, 4 runs (169 atoms): 433 to 587 s each on 16 vCPUs (AMD EPYC)."]}